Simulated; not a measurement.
{"formula": "InGa2AlO6", "space_group": "C2/c", "property": "Seebeck coefficient against doping and temperature", "of": {"carriers": "electrons"}, "method": {"name": "Boltzmann equation at a constant relaxation time, on HSE06's bands with spin–orbit coupling, as our own script fitted them to its levels and r²SCAN's", "program": "The DFT code and BoltzTraP2 26.3.1"}, "notes": ["BoltzTraP2 interpolated the bands from 304 k-points that symmetry leaves distinct, and misses further points near the edges by about 1 meV.", "Each mass is that of one parabolic band with as many electrons and the same conductivity or Seebeck coefficient.", "The values without an axis are for grains of all orientations side by side. In so low a symmetry the axes are the conductivity's principal ones, which are found anew at each doping and temperature.", "While one sign of carrier conducts, the coefficient depends on how the relaxation time changes with energy, and not on its length. The second set of values has scattering in proportion to the density of states, which in doped crystals missed measurements by more, nearly always falling short, and sometimes had the wrong sign.", "The highest power factor is sought among the dopings of 10¹⁷ to 10²¹ per cm³ that give the coefficient the carriers' own sign, and leave the Fermi level within 0.5 eV of the gap.", "Doping only moves the Fermi level in the static crystal's bands, which is crude at 10²¹ per cm³. Phonon drag and polarons are left out, and whether the crystal can be so doped or so heated isn't calculated.", "The remaining notes are on the crystal's structure and ground state.", "The gap in r²SCAN is typically 20 to 30% too narrow, by our tests."], "caution": "Some of these results are doubtful; see the notes after them.", "values": {"net_doping_per_cm3": [1e+18, 1e+19, 1e+20, 1e+21], "seebeck_coefficient_microvolt_per_K": {"300 K": [-338, -156, -43, null], "600 K": [-428, -236, -82, null], "900 K": [-482, -287, -117, null]}, "seebeck_coefficient_with_scattering_by_density_of_states_microvolt_per_K": {"300 K": [-290, -117, -25, null], "600 K": [-379, -190, -51, null], "900 K": [-431, -237, -77, null]}, "seebeck_coefficient_by_axis_microvolt_per_K": {"best conducting": {"300 K": [-338, -156, -43, null], "600 K": [-428, -236, -83, null], "900 K": [-482, -287, -117, null]}, "second": {"300 K": [-338, -156, -43, null], "600 K": [-428, -236, -82, null], "900 K": [-482, -287, -117, null]}, "third": {"300 K": [-338, -155, -42, null], "600 K": [-428, -235, -82, null], "900 K": [-481, -286, -116, null]}}, "conductivity_over_relaxation_time_1e18_per_ohm_m_s": {"300 K": [0.093, 0.92, 8.5, null], "600 K": [0.09, 0.89, 8.3, null], "900 K": [0.087, 0.87, 8.2, null]}, "conductivity_over_relaxation_time_by_axis_1e18_per_ohm_m_s": {"best conducting": {"300 K": [0.097, 0.96, 8.8, null], "600 K": [0.094, 0.93, 8.7, null], "900 K": [0.091, 0.91, 8.6, null]}, "second": {"300 K": [0.093, 0.92, 8.5, null], "600 K": [0.09, 0.89, 8.4, null], "900 K": [0.087, 0.87, 8.2, null]}, "third": {"300 K": [0.089, 0.88, 8.1, null], "600 K": [0.086, 0.85, 8.0, null], "900 K": [0.083, 0.83, 7.8, null]}}, "fermi_level_above_the_conduction_band_bottom_eV": {"300 K": [-0.03, 0.04, 0.25, null], "600 K": [-0.13, 0.01, 0.24, null], "900 K": [-0.24, -0.05, 0.22, null]}, "conductivity_mass_in_electron_masses": {"300 K": [0.3, 0.31, 0.33, null], "600 K": [0.31, 0.32, 0.34, null], "900 K": [0.32, 0.33, 0.34, null]}, "seebeck_mass_in_electron_masses": {"300 K": [0.3, 0.3, 0.31, null], "600 K": [0.3, 0.3, 0.31, null], "900 K": [0.3, 0.31, 0.31, null]}, "highest_power_factor_over_relaxation_time_1e10_W_per_m_K2_s": {"300 K": 2.3, "600 K": 6.2, "900 K": 11}, "doping_at_that_power_factor_per_cm3": {"300 K": 1e+19, "600 K": 4e+19, "900 K": 7e+19}, "seebeck_coefficient_at_that_power_factor_microvolt_per_K": {"300 K": -130, "600 K": -132, "900 K": -136}, "gap_of_these_bands_eV": 3.84}, "structure": {"cell": {"a": 9.428, "b": 8.991, "c": 5.25, "beta": 98.16}, "sites": [["In", "4e", 0, 0.0942, 0.25], ["Ga", "8f", 0.1839, 0.4078, 0.2956], ["Al", "4e", 0, 0.7224, 0.25], ["O", "8f", 0.1054, 0.2638, 0.0769], ["O", "8f", 0.1162, 0.102, 0.6391], ["O", "8f", 0.1315, 0.4135, 0.6269]], "relaxed_in": "r²SCAN", "starting_structure": "a calculated one from the Alexandria database"}, "ground_state": {"method": "r²SCAN", "program": "dft", "energy_above_hull_meV_per_atom": 38, "magnetic_order": "none"}, "notes_on_the_results": {"notes": ["The bands are r²SCAN's, corrected by a fit to HSE06's own levels at 41 k-points. Near the edges the fit misses a point that is left out of it by about 3 meV, on average.", "The bands have a gap of 3.84 eV, against a gap of 2.75 eV in r²SCAN with spin–orbit coupling.", "Within 0.3 eV of their bottom, the conduction bands have minima at Γ (one valley).", "A null Seebeck coefficient at one doping is where the Fermi level would lie over 0.5 eV beyond the gap, which wasn't calculated."], "on_the_method": {"known_error": "In our only tests with gaps over 1 eV in r²SCAN, on three oxides and TiCoSb, whose gaps reach 2.2 eV, it fell short of all 14 measured coefficients, typically by a third."}}, "run_times": {"this_property": ["r²SCAN+SOC single point with band energies, 6 runs (20 atoms, 48 k-points): from 15 s (bands at 11 k-points) to 45 s (bands at 83 k-points) on 16 vCPUs (AMD EPYC), summing to 3.4 min.", "Gaussian-process model of a hybrid's correction to the bands, 3 runs: 2 to 3 s each on 4 vCPUs (Intel Xeon), summing to 7 s.", "HSE06+SOC single point with band energies, 3 runs (20 atoms, 24 k-points, light settings): from 2.6 min (bands at 9 k-points) to 3.3 min (bands at 12 k-points) on 16 vCPUs (AMD EPYC), summing to 8.9 min.", "BoltzTraP2, band interpolation and Boltzmann transport (20 atoms, 10 bands, 304 irreducible k-points): 9 s on 4 vCPUs (Intel Xeon).", "BoltzTraP2, band interpolation and search for valleys (20 atoms, 10 bands, 304 irreducible k-points): 4 s on 4 vCPUs (Intel Xeon).", "Together these used 3.3 vCPU-hours."]}}